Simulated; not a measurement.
{"material": "amorphous Hf₁O₁.₂₂N₀.₅₂ on 4H-SiC", "family": "amorphous insulators on GaN and silicon carbide", "design": {"channel": "4H-SiC", "host": "Hf", "guest": "Hf", "share": 0.2, "nitrogen": 0.3}, "what": "one cell of amorphous Hf₁O₁.₂₂N₀.₅₂", "formula": "Hf38N20O46", "method": "Quenched from the melt with the learned potential PET-MAD, which also gave the vibrations, and relaxed with its cell in r²SCAN (our DFT code). The gap with vibrations is from one snapshot, so its difference from the gap at rest is noisy. A gap is at Γ. It passes over one filled level for every 20 anions, and up to as many empty ones that are spread over fewer than ten atoms. The optical permittivity is from r²SCAN in VASP.", "check_against_measurements": {"summary": "Barriers for holes were compared with 18 photoemission values from three groups, mostly of simple oxides on GaN. A change of insulator within one group's values was 0.63 eV off, against 1.03 eV for predicting no change, but among the metal oxides alone it was hardly better than predicting no change. Barriers for electrons failed the same check (1.6 eV off, no better than no change), and oxynitrides, the interface's own dipole and the other properties are unchecked.", "properties": {"barrier for holes": {"bar": "missed, with an error in a change of 0.63 eV, where 0.5 was allowed and predicting no change gives 1.03", "least_change_taken_as_resolved": "0.65 eV"}}, "failed": {"barrier for electrons": "an error in a change of 1.63 eV, against a bar of 0.50 and 1.60 for predicting no change"}}, "known_limit": "Against 12 measured cases on GaN and SiC, ten of this method's conduction edges were within about 0.8 eV, as often high as low. MgO's was about 3 eV too low, and that of an oxide of Al and Ti 1.5 eV too high. So a change in the barrier for electrons between insulators was no better than predicting none.", "caveats": ["By our own rule, a cell is partly crystallised if its cations' strongest Bragg peak is over half a perfect crystal's. Glassy ones have 0.15 to 0.4 of it, and some lie between.", "The hybrid's gaps of these glasses can miss those of real films by about 2 eV either way. Silica's is 9.9 eV against a measured 8.9 (Afanas'ev and Stesmans, 2000), and MgO's barriers on GaN are 2.3 eV for holes and 0.1 for electrons, against a measured 1.2 and 2.8 (Supardan and colleagues, 2019)."], "quench_ps": 14.1, "partly_crystallised": false, "density_g_cm3": 9.31, "optical_permittivity_zz": 4.863, "gap_ev": {"r2scan": 3.367, "hse06": 4.22, "dielectric_dependent_pbe0": 4.603, "dielectric_dependent_pbe0_with_vibrations": 4.533}, "cations": {"Hf": {"anions_around": 6.105, "median_bond_angstrom": 2.127}}, "largest_force_left_ev_angstrom": 0.025, "structure_from_learned_potential": {"lattice_angstrom": [[11.151, 0.0, 0.0], [0.0, 11.151, 0.0], [0.0, 0.0, 11.151]], "sites_fractional": [["N", 0.5686, 0.9559, 0.9832], ["Hf", 0.4622, 0.9978, 0.3818], ["Hf", 0.6483, 0.0005, 0.147], ["O", 0.7058, 0.6104, 0.9051], ["Hf", 0.6235, 0.7659, 0.9654], ["O", 0.1296, 0.4743, 0.0101], ["O", 0.9146, 0.6901, 0.6072], ["Hf", 0.5589, 0.3875, 0.7207], ["O", 0.2174, 0.0084, 0.9925], ["O", 0.9148, 0.773, 0.3362], ["Hf", 0.7369, 0.8586, 0.3772], ["O", 0.8277, 0.9445, 0.515], ["N", 0.8166, 0.099, 0.8769], ["O", 0.4208, 0.4745, 0.0662], ["Hf", 0.8515, 0.5694, 0.0117], ["Hf", 0.3164, 0.6798, 0.7713], ["O", 0.9358, 0.5974, 0.8406], ["O", 0.603, 0.9197, 0.5035], ["Hf", 0.1339, 0.8999, 0.8269], ["O", 0.7178, 0.679, 0.3722], ["O", 0.4159, 0.2727, 0.6962], ["Hf", 0.9037, 0.1312, 0.3105], ["N", 0.8031, 0.9785, 0.2525], ["O", 0.6632, 0.271, 0.6164], ["N", 0.7776, 0.8406, 0.0455], ["O", 0.1477, 0.0843, 0.7747], ["O", 0.7331, 0.4757, 0.6781], ["O", 0.5156, 0.101, 0.2312], ["O", 0.6446, 0.6886, 0.6186], ["O", 0.2904, 0.2616, 0.0705], ["Hf", 0.9316, 0.8567, 0.1548], ["Hf", 0.3816, 0.2287, 0.2213], ["Hf", 0.6157, 0.5755, 0.4817], ["O", 0.0176, 0.5118, 0.3274], ["O", 0.3568, 0.8739, 0.1184], ["N", 0.2554, 0.3583, 0.293], ["O", 0.6032, 0.2958, 0.8626], ["Hf", 0.104, 0.672, 0.2828], ["N", 0.2883, 0.0847, 0.2991], ["Hf", 0.6215, 0.121, 0.893], ["O", 0.4008, 0.7517, 0.615], ["O", 0.044, 0.2062, 0.4046], ["N", 0.2291, 0.5042, 0.5073], ["N", 0.5091, 0.3552, 0.278], ["O", 0.7261, 0.8139, 0.7891], ["Hf", 0.1121, 0.3789, 0.4209], ["Hf", 0.2206, 0.1819, 0.92], ["O", 0.1989, 0.323, 0.8126], ["Hf", 0.3751, 0.4724, 0.3912], ["Hf", 0.8478, 0.9184, 0.8862], ["Hf", 0.1989, 0.1129, 0.459], ["O", 0.3448, 0.8402, 0.3715], ["Hf", 0.2629, 0.8463, 0.5385], ["Hf", 0.2573, 0.452, 0.1219], ["N", 0.5819, 0.0327, 0.7163], ["Hf", 0.8511, 0.5869, 0.2913], ["O", 0.417, 0.5114, 0.749], ["O", 0.7405, 0.4518, 0.4316], ["Hf", 0.701, 0.0839, 0.5632], ["Hf", 0.4401, 0.7597, 0.2361], ["N", 0.1716, 0.5418, 0.7468], ["N", 0.5726, 0.8762, 0.2752], ["N", 0.1515, 0.7788, 0.6776], ["N", 0.9469, 0.6554, 0.1482], ["Hf", 0.4088, 0.091, 0.6954], ["Hf", 0.5572, 0.8355, 0.6864], ["O", 0.005, 0.8875, 0.9714], ["O", 0.0315, 0.0227, 0.2041], ["Hf", 0.7899, 0.638, 0.737], ["O", 0.5385, 0.1418, 0.4719], ["O", 0.1237, 0.8173, 0.188], ["Hf", 0.9689, 0.1385, 0.7702], ["Hf", 0.2021, 0.9737, 0.1704], ["Hf", 0.6138, 0.3003, 0.4225], ["Hf", 0.3894, 0.9175, 0.9376], ["Hf", 0.841, 0.3367, 0.5888], ["Hf", 0.0895, 0.6037, 0.5975], ["N", 0.8878, 0.4037, 0.9717], ["N", 0.4946, 0.6006, 0.3311], ["N", 0.5002, 0.4331, 0.5225], ["O", 0.9041, 0.251, 0.1891], ["Hf", 0.5561, 0.5076, 0.1754], ["O", 0.7386, 0.5207, 0.1609], ["N", 0.4803, 0.7701, 0.8428], ["Hf", 0.2822, 0.4046, 0.67], ["N", 0.3409, 0.0183, 0.537], ["N", 0.7729, 0.2041, 0.4208], ["O", 0.9506, 0.3219, 0.7402], ["O", 0.2624, 0.6022, 0.2325], ["Hf", 0.9788, 0.8613, 0.5773], ["O", 0.2134, 0.2697, 0.5492], ["O", 0.2482, 0.7752, 0.9083], ["O", 0.9864, 0.4454, 0.5472], ["O", 0.8643, 0.1542, 0.6247], ["Hf", 0.8659, 0.2366, 0.0203], ["O", 0.0353, 0.202, 0.946], ["O", 0.1058, 0.9641, 0.4955], ["Hf", 0.0459, 0.4361, 0.8577], ["O", 0.323, 0.9377, 0.7618], ["O", 0.4017, 0.1128, 0.8858], ["O", 0.6924, 0.1621, 0.0633], ["O", 0.5409, 0.6818, 0.1014], ["O", 0.1259, 0.7287, 0.4544], ["N", 0.9644, 0.9394, 0.7385]]}, "structure_after_r2scan": {"lattice_angstrom": [[10.983, -0.055, 0.104], [-0.055, 11.141, -0.146], [0.104, -0.146, 11.371]], "sites_fractional": [["N", 0.569, 0.9551, 0.9813], ["Hf", 0.463, 0.9987, 0.3775], ["Hf", 0.6475, 0.9983, 0.1447], ["O", 0.705, 0.6076, 0.9078], ["Hf", 0.6179, 0.7593, 0.9676], ["O", 0.1342, 0.468, 0.0062], ["O", 0.9143, 0.6873, 0.6125], ["Hf", 0.5612, 0.3876, 0.7225], ["O", 0.2181, 0.0105, 0.9878], ["O", 0.9135, 0.7742, 0.334], ["Hf", 0.7357, 0.8603, 0.3735], ["O", 0.8272, 0.939, 0.5157], ["N", 0.8174, 0.0969, 0.8823], ["O", 0.4222, 0.4528, 0.0797], ["Hf", 0.8537, 0.5713, 0.0112], ["Hf", 0.3136, 0.6802, 0.7685], ["O", 0.9374, 0.5965, 0.8434], ["O", 0.601, 0.9195, 0.4968], ["Hf", 0.1337, 0.8993, 0.826], ["O", 0.7108, 0.6821, 0.3647], ["O", 0.4178, 0.271, 0.6926], ["Hf", 0.9042, 0.1386, 0.3057], ["N", 0.8019, 0.9825, 0.2533], ["O", 0.6611, 0.2703, 0.6153], ["N", 0.7731, 0.841, 0.0484], ["O", 0.1505, 0.0834, 0.7771], ["O", 0.7379, 0.4717, 0.6817], ["O", 0.5155, 0.1008, 0.2292], ["O", 0.6503, 0.6873, 0.6208], ["O", 0.2819, 0.2515, 0.0763], ["Hf", 0.9302, 0.8599, 0.1512], ["Hf", 0.381, 0.2309, 0.2204], ["Hf", 0.6143, 0.5817, 0.4802], ["O", 0.0184, 0.5176, 0.3295], ["O", 0.3549, 0.8752, 0.1157], ["N", 0.254, 0.3631, 0.2906], ["O", 0.6035, 0.2968, 0.8601], ["Hf", 0.1, 0.6831, 0.2851], ["N", 0.2888, 0.0858, 0.3008], ["Hf", 0.6174, 0.1241, 0.8966], ["O", 0.405, 0.7518, 0.615], ["O", 0.05, 0.2042, 0.3974], ["N", 0.2282, 0.5042, 0.5073], ["N", 0.5129, 0.3521, 0.286], ["O", 0.7254, 0.8091, 0.7951], ["Hf", 0.1094, 0.3808, 0.4184], ["Hf", 0.2222, 0.1859, 0.9199], ["O", 0.206, 0.3223, 0.8107], ["Hf", 0.3786, 0.4677, 0.396], ["Hf", 0.845, 0.9167, 0.8887], ["Hf", 0.2, 0.1123, 0.4612], ["O", 0.344, 0.8368, 0.3732], ["Hf", 0.2671, 0.847, 0.5397], ["Hf", 0.2519, 0.4538, 0.127], ["N", 0.5857, 0.0308, 0.7145], ["Hf", 0.849, 0.5864, 0.29], ["O", 0.4182, 0.5121, 0.7474], ["O", 0.7389, 0.4623, 0.4224], ["Hf", 0.6995, 0.0807, 0.5619], ["Hf", 0.432, 0.7566, 0.2323], ["N", 0.1693, 0.5387, 0.7425], ["N", 0.57, 0.8752, 0.2688], ["N", 0.1553, 0.7752, 0.6785], ["N", 0.9492, 0.6573, 0.1488], ["Hf", 0.4099, 0.0896, 0.6955], ["Hf", 0.5595, 0.8329, 0.6907], ["O", 0.0035, 0.8852, 0.9701], ["O", 0.0284, 0.0337, 0.1887], ["Hf", 0.7912, 0.6344, 0.741], ["O", 0.548, 0.14, 0.4639], ["O", 0.122, 0.8297, 0.1962], ["Hf", 0.9682, 0.1357, 0.773], ["Hf", 0.2018, 0.9831, 0.1642], ["Hf", 0.6201, 0.3036, 0.4263], ["Hf", 0.3883, 0.9179, 0.9368], ["Hf", 0.8448, 0.328, 0.5955], ["Hf", 0.0889, 0.6026, 0.5979], ["N", 0.8865, 0.4038, 0.9707], ["N", 0.4877, 0.6, 0.3307], ["N", 0.5034, 0.4356, 0.5245], ["O", 0.8963, 0.2601, 0.1912], ["Hf", 0.5576, 0.5022, 0.1814], ["O", 0.7405, 0.5192, 0.1592], ["N", 0.48, 0.7688, 0.8427], ["Hf", 0.2841, 0.4036, 0.6667], ["N", 0.3433, 0.0199, 0.5368], ["N", 0.7874, 0.2135, 0.4326], ["O", 0.9587, 0.3175, 0.7388], ["O", 0.2572, 0.6146, 0.219], ["Hf", 0.9769, 0.8593, 0.5789], ["O", 0.2147, 0.2727, 0.5442], ["O", 0.2452, 0.7752, 0.9053], ["O", 0.9829, 0.4425, 0.5455], ["O", 0.8601, 0.1465, 0.6342], ["Hf", 0.8649, 0.2391, 0.0234], ["O", 0.0352, 0.2086, 0.9436], ["O", 0.1065, 0.9649, 0.5042], ["Hf", 0.05, 0.4331, 0.8571], ["O", 0.3273, 0.9363, 0.761], ["O", 0.4067, 0.1148, 0.8839], ["O", 0.6858, 0.1662, 0.062], ["O", 0.5351, 0.6717, 0.1006], ["O", 0.1204, 0.7321, 0.4591], ["N", 0.9638, 0.9353, 0.7418]]}, "run_times": ["r²SCAN and HSE06 on the channel's crystal in our DFT code (8 atoms): 8 s on 16 vCPUs (Intel Xeon).", "melt, quench and vibrations of the glass with PET-MAD, 6 runs (104 atoms): 945 to 2,884 s each on 4 vCPUs (AMD EPYC, Intel Xeon).", "r²SCAN relaxation of the glass in our DFT code, 6 runs (104 atoms): 218 to 362 s each on 16 vCPUs (AMD EPYC, Intel Xeon).", "levels of the glass in our DFT code, once with HSE06 and twice with dielectric-dependent PBE0, 6 runs (104 atoms): 527 to 971 s each on 16 vCPUs (AMD EPYC, Intel Xeon).", "melt and quench of the insulator on the channel with PET-MAD, 10 runs (277 atoms): 657 to 1,620 s each on 16 vCPUs (AMD EPYC, Intel Xeon).", "r²SCAN relaxation of the stack in our DFT code, 10 runs (373 atoms): 252 to 827 s each on 16 vCPUs (AMD EPYC, Intel Xeon)."]}